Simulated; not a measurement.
{"formula": "ZrNiAs", "space_group": "Pnma", "property": "electric field gradients and quadrupole couplings", "method": {"name": "r²SCAN", "program": "our DFT code", "known_error": "In our tests on 74 crystals, 83 quadrupole couplings of various elements lay typically 10% from the measured ones, and within 25% four times in five, though small ones can be far off."}, "notes": ["The gradients are for atoms at rest. Vzz is the tensor's principal value of largest size. A coupling is the size of eQVzz/h, for the isotope's tabulated quadrupole moment Q (Stone, IAEA, INDC(NDS)-0833, 2021).", "The gradient at Ni is less sure than the known error says. In our repeats of gradients over 0.3 × 10²¹ V/m² that passed our other checks, our DFT code's and VASP's sizes differed by over a quarter at 17 of 48 sites of Ni and 12 of 44 of Ir, against 4% of all others."], "caution": "Some of these results are doubtful; see the notes after them.", "values": {"sites": {"Zr": {"Vzz_1e21_V_per_m2": 2.82, "asymmetry": 0.55, "isotope": "91Zr", "quadrupole_coupling_size_MHz": 12.0, "highest_NQR_line_MHz": 3.41}, "Ni": {"Vzz_1e21_V_per_m2": 1.72, "asymmetry": 0.27, "isotope": "61Ni", "quadrupole_coupling_size_MHz": 6.74, "highest_NQR_line_MHz": 3.41}, "As": {"Vzz_1e21_V_per_m2": 8.37, "asymmetry": 0.2, "Vzz_axis": "at 58° to its shortest bond (to Ni)", "isotope": "75As", "quadrupole_coupling_size_MHz": 62.9, "highest_NQR_line_MHz": 31.7}}}, "structure": {"cell": {"a": 6.497, "b": 3.879, "c": 7.29}, "sites": [["Zr", "4c", 0.0117, 0.25, 0.1877], ["Ni", "4c", 0.1655, 0.25, 0.575], ["As", "4c", 0.284, 0.25, 0.8955]], "relaxed_in": "r²SCAN", "starting_structure": "a calculated one from the Materials Project"}, "ground_state": {"method": "r²SCAN", "program": "our DFT code", "energy_above_hull_meV_per_atom": 2, "magnetic_order": "none"}, "notes_on_the_results": {"notes": ["By Löwdin's projections, As's p orbital along the axis of Vzz holds 1.27 electrons, and the two across it 1.33 each on average. These counts move charge from anions to cations, so they compare only between sites with like neighbours, and to about 0.03 electron. In our tests an imbalance of under 0.2 electron followed the gradient poorly.", "At Zr and Ni, a coarser mesh of k-points may change the gradient by up to a quarter, or by 0.04 × 10²¹ V/m² where it is small."]}, "run_times": {"this_property": ["Our DFT code, r²SCAN single point with electric field gradients, 2 runs (12 atoms): 13 s (500 k-points) and 18 s (1,008 k-points) on 16 vCPUs (AMD EPYC).", "Our DFT code, r²SCAN single point (12 atoms, 500 k-points): 18 s on 16 vCPUs (AMD EPYC).", "Together these used 13 vCPU-minutes."]}}